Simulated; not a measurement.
{"formula": "CsIBr6", "space_group": "C2/m", "property": "refractive index and optical absorption", "method": {"name": "r²SCAN+rVV10 by independent particles, moved to HSE06's gap, without excitons, local fields, phonons or spin–orbit coupling", "program": "dft", "known_error": "In our tests on 54 crystals with direct gaps over 1.2 eV, it missed the refractive index measured below the gap by 3% on average, while Abbe numbers were about a quarter too high, and absorption near the edge was often only half the measured."}, "notes": ["Local fields, which are strong in a molecule or a molecular ion, would lower the index most along its bonds, and can halve the birefringence. If p, d or f levels of I form a band edge, spin–orbit coupling mixes them, which can shrink the spread between polarisations.", "The onsets share the error of HSE06's gap. In our tests on 150 semiconductors to which it gave 1 to 4 eV, HSE06 missed the measured gap by 0.3 eV on average, and was up to about 1 eV too narrow in ionic ones.", "Coordinates of k are in the reciprocal axes of the conventional cell.", "The remaining notes are on the crystal's structure and ground state.", "The gap of a halide in r²SCAN+rVV10 is typically 25 to 35% too narrow, by our tests."], "caution": "Some of these results are doubtful; see the notes after them.", "values": {"refractive_index_at_long_wavelengths": 2.45, "electronic_permittivity": 6.09, "refractive_index_at_589_nm": 3.84, "refractive_index_at_589_nm_by_polarisation": {"at 29° from a": 2.43, "along b": 4.04, "at 45° from c": 5.03}, "birefringence_at_long_wavelengths": 0.631, "birefringence_at_589_nm": 2.591, "abbe_number": null, "onset_of_direct_absorption_at_1_per_μm_eV": 1.9, "onset_above_band_gap_eV": 0.01, "onset_of_direct_absorption_at_10_per_μm_eV": 2.0, "direct_absorption_at_589_nm_per_μm": 30, "efficiency_of_an_ideal_solar_cell_0.5_μm_thick_by_direct_absorption_percent": 24.6}, "structure": {"cell": {"a": 8.88, "b": 11.2, "c": 6.437, "beta": 106.07}, "sites": [["Cs", "2a", 0, 0, 0], ["I", "2d", 0, 0.5, 0.5], ["Br", "4i", 0.2161, 0, 0.5743], ["Br", "8j", 0.1655, 0.3079, 0.8592]], "relaxed_in": "r²SCAN+rVV10", "starting_structure": "a calculated one from the Alexandria database"}, "ground_state": {"method": "r²SCAN+rVV10", "program": "dft", "energy_above_hull_meV_per_atom": 55, "magnetic_order": "none"}, "notes_on_the_results": {"notes": ["Every transition is moved up by 0.68 eV, which makes the least direct gap 1.89 eV, as in HSE06. That is also its band gap.", "The transition across r²SCAN+rVV10's least direct gap, at the zone-boundary point k = (0, 1, 0), is allowed: its Kane energy 2|p|²/m is 1.05 eV, as a mean over polarisations. Another strong transition lies only 0.12 eV higher, and isn't counted.", "Some polarisation reaches 1 per μm at 1.89 eV, and at 2.80 eV all of them do, a spread of 0.92 eV. The first polarisation lies along b and the last at 27° from a, 90° apart.", "Up to 9 eV, the mean ε₂, smoothed by 0.1 eV, has peaks of 13 at 2.2 eV, 9.8 at 3.8 eV and 3.3 at 8.8 eV.", "Light of 589 nm lies above the direct gap, so the index there is the real part of a complex one, which we haven't tested and which can change fast with the wavelength. The mean index doesn't rise from 656 nm to 486, where it is 3.47 and 1.84, so it has no Abbe number.", "The mean indices, the absorption, its onsets and the efficiency are from n and k averaged over the three principal polarisations, whose permittivities are the eigenvalues of the complex tensor. The electronic permittivity is the mean of those eigenvalues in the static limit, and so needn't be the mean index squared. At 589 nm the three polarisations have indices of 2.44, 4.04 and 5.03, and coefficients 4πk/λ of 0.13, 39 and 51 per μm. The onsets that are given for single polarisations are for linear ones, which needn't be these. Where the polarisations differ much, a real film or powder can be far from their mean, depending on its grains' size and orientation.", "Sunlight (AM1.5G) offers 17.3 mA/cm² above the band gap of 1.89 eV, of which a film 500 nm thick on a mirror, with no reflection at its front, absorbs 16.9. With only the radiative loss of a perfect absorber with that gap, a film's efficiency would be 24.6%.", "Spin–orbit coupling, which is left out, narrows the least direct gap by 0.17 eV, and may move the onsets by as much."]}, "run_times": {"this_property": ["HSE06 single point with band energies (8 atoms, 54 k-points, bands at 6 k-points): 21 s on 16 vCPUs (Intel Xeon).", "r²SCAN+rVV10 single point with independent-particle optics (8 atoms, 60 k-points, 30-point k-mesh for the optics, 86 bands, k·p interpolation between the k-points): 65 s on 4 vCPUs (Intel Xeon).", "r²SCAN+rVV10 single point with independent-particle optics (8 atoms, 60 k-points, 1 k-point for the optics, 15 empty bands): 37 s on 4 vCPUs (Intel Xeon).", "Together these used 12 vCPU-minutes."]}}